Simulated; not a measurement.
{"formula": "MgHfIn", "space_group": "P6_3/mmc", "property": "orbital make-up of the electronic states", "method": {"name": "r²SCAN, with Löwdin's projections of the states", "program": "our DFT code", "known_error": "In our tests on 61 crystals, our DFT code and VASP agreed within 0.05 eV on a centre and 1 point on a share nine times in ten, but another choice of orbitals often changes a share by 10 to 60% of itself, and typically moves a centre by 0.1 eV, or by 0.3 for an early metal's d and 0.7 for a metal's p."}, "notes": ["Our DFT code projects the states on free atoms' orbitals, made orthogonal by Löwdin's method, and our own script averages over energy, so counts and shares are approximate.", "A shell's centre is the mean energy of the middle 80% of its filled states, over all its element's atoms, and its marks are the means around their 10% and 90% points. Its count includes its share of the bonds, so a formally empty shell has one too.", "Energies are from the Fermi level, and states are counted down to −17 eV. A shell may have gaps between its marks, so its centre is a mean and needn't be a level. Weight in a distant band can pull a mark far out, and the centre too.", "Densities of states are of both spins, and are converged to about 5%, except beside narrow peaks and in dips. Those at the Fermi level are averaged over about 0.1 eV, so beside a steep edge they take in its tail.", "The rest of the states lies in shells that aren't named, such as most elements' outer s, or in no orbital, as between the atoms. Most metals' empty p shells aren't projected on, so their neighbours' counts and shares take in part of that weight.", "These states are calculated without spin–orbit coupling, which would split Hf 5d and In 5p."], "values": {"filled_shells": {"Hf 5d": {"electrons_per_atom": 3.2, "centre_eV": -1.88, "lower_mark_eV": -5.0, "upper_mark_eV": -0.4}, "In 5s": {"electrons_per_atom": 1.3, "centre_eV": -6.42, "lower_mark_eV": -8.2, "upper_mark_eV": -3.3}, "In 5p": {"electrons_per_atom": 3.0, "centre_eV": -2.72, "lower_mark_eV": -5.5, "upper_mark_eV": -1.0}}, "states_at_the_fermi_level_per_eV_per_atom": 0.3, "mean_states_per_eV_per_atom_in_ranges_from_the_fermi_level": {"−1.5 to 0 eV": 0.56, "−0.3 to 0 eV": 0.28, "0 to 0.3 eV": 0.32, "0 to 1.5 eV": 0.69}, "shares_at_the_fermi_level_percent": {"Hf 5d": 80, "In 5p": 9, "In 5s": 1, "the rest": 10}, "states_at_the_fermi_level_per_eV_per_atom_of_its_element": {"Hf 5d": 0.73, "In 5s": 0.005, "In 5p": 0.082}}, "structure": {"cell": {"a": 4.807, "c": 6.309}, "sites": [["Mg", "2c", "1/3", "2/3", 0.25], ["Hf", "2a", 0, 0, 0], ["In", "2d", "1/3", "2/3", 0.75]], "relaxed_in": "r²SCAN", "starting_structure": "a calculated one from the Alexandria database"}, "ground_state": {"method": "r²SCAN", "program": "our DFT code", "energy_above_hull_meV_per_atom": 20, "magnetic_order": "none"}, "notes_on_the_results": {"notes": ["Within 1.5 eV of the Fermi level the density of states, per eV and atom and averaged over about 0.1 eV, is highest (1.31) at +0.60 eV. It stays above half of that from +0.43 to +1.18 eV. Within 1.5 eV of the Fermi level it is lowest (0.27) at −0.10 eV."]}, "run_times": {"this_property": ["Our DFT code, r²SCAN single point with density of states (6 atoms, 486 k-points, 2,816-point k-mesh for the density of states): 25 s on 4 vCPUs (AMD EPYC)."]}}